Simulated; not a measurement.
{"formula": "Co7Pt6", "space_group": "R-3m", "property": "electric field gradients and quadrupole couplings", "method": {"name": "r²SCAN", "program": "dft", "known_error": "These runs use the DFT code's usual PAW data, as the ground state did."}, "notes": ["The gradients are for atoms at rest. Vzz is the tensor's principal value of largest size. A coupling is the size of eQVzz/h, for the isotope's tabulated quadrupole moment Q (Stone, IAEA, INDC(NDS)-0833, 2021). A site's number counts its element's sites in the structure's order.", "Spin–orbit coupling is left out, which can move the gradients at and beside Pt. In our tests it moved some heavy elements' by next to nothing, and Bi's in Bi₂Se₃ by over half.", "The gradients are those of the magnetic state, whose order, uneven filling of the orbitals or slight distortion can give a site a gradient or an asymmetry that the structure's symmetry forbids. Where it makes a site's atoms differ, the largest is given. An NQR line leaves out the hyperfine field of that order, which would split it.", "The remaining notes are on the crystal's structure and ground state.", "r²SCAN puts the magnetic metals Cr, Fe and Co too low in energy beside many of their compounds, so one that has been made can seem unstable, most of all where that element is among its competing phases.", "r²SCAN can give a metal moments that are too large, or that the real one lacks, and can choose the wrong order."], "caution": "Some of these results are doubtful; see the notes after them.", "structure": {"cell": {"a": 4.753, "c": 26.028}, "sites": [["Co", "3a", 0, 0, 0], ["Co", "18h", 0.1659, 0.8341, 0.7431], ["Pt", "6c", 0, 0, 0.1644], ["Pt", "6c", 0, 0, 0.347], ["Pt", "6c", 0, 0, 0.4512]], "relaxed_in": "r²SCAN", "starting_structure": "a calculated one from the Alexandria database"}, "values": {"sites": {"Co1": {"Vzz_1e21_V_per_m2": -6.44, "asymmetry": 0.0, "isotope": "59Co", "quadrupole_coupling_size_MHz": 65.4, "highest_NQR_line_MHz": 14.0}, "Co2": {"Vzz_1e21_V_per_m2": -4.98, "asymmetry": 0.34, "isotope": "59Co", "quadrupole_coupling_size_MHz": 50.6, "highest_NQR_line_MHz": 10.7}, "Pt1": {"Vzz_1e21_V_per_m2": 7.04, "asymmetry": 0.0, "Vzz_axis": "along c"}, "Pt2": {"Vzz_1e21_V_per_m2": -5.69, "asymmetry": 0.0, "Vzz_axis": "along c (towards a neighbouring Pt)"}, "Pt3": {"Vzz_1e21_V_per_m2": -6.41, "asymmetry": 0.0, "Vzz_axis": "along c (towards a neighbouring Pt)"}}}, "ground_state": {"method": "r²SCAN", "program": "dft", "energy_above_hull_meV_per_atom": 39, "magnetic_order": "ferromagnetic"}, "notes_on_the_results": {"notes": ["By Löwdin's projections in the DFT code, Pt1's d orbitals hold 9.08 electrons, and dxy + dx²−y² − (dxz + dyz)/2 − dz² is +0.10, with z along the axis of Vzz; Pt2's d orbitals hold 9.08 electrons, and dxy + dx²−y² − (dxz + dyz)/2 − dz² is +0.02, with z along the axis of Vzz; Pt3's d orbitals hold 9.02 electrons, and dxy + dx²−y² − (dxz + dyz)/2 − dz² is +0.08, with z along the axis of Vzz. These counts move charge from anions to cations, so they compare only between sites with like neighbours, and to about 0.03 electron. A positive imbalance makes Vzz more positive, but uneven p orbitals, which aren't counted, often outweigh it.", "The gradient at Pt1, Pt2 and Pt3 is what is left of large parts that cancel.", "At Co1 and Co2, a coarser mesh of k-points may change the gradient by up to a quarter, or by 0.04 × 10²¹ V/m² where it is small.", "We haven't compared a gradient at Pt1, Pt2 and Pt3 with measurement, so the known error doesn't cover it."]}, "run_times": {"this_property": ["r²SCAN single point with electric field gradients (13 atoms, 1,323 k-points, spin-polarised): 2.1 min on 16 vCPUs (Intel Xeon).", "r²SCAN single point with electric field gradients on a coarser k-mesh as a check (13 atoms, 578 k-points, spin-polarised): 6.0 min on 4 vCPUs (Intel Xeon).", "r²SCAN single point (13 atoms, 578 k-points, spin-polarised): 54 s on 16 vCPUs (AMD EPYC).", "Together these used 72 vCPU-minutes."]}}